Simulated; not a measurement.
{"material": "amorphous SiO₂/largely crystalline HfO₂ with an oxide layer of 75% Yb and 25% Ti", "family": "dipole layers between amorphous silica and largely crystalline hafnia", "design": {"dopant": "Ti", "codopant": "Yb", "share": 75}, "added_cations_1e14_per_cm2": {"Ti": 1.81, "Yb": 5.44}, "method": "Learned potentials made this structure. NEP89 quenched the two films, and PET-MAD relaxed them, and then, with every mass set to 25 u, melted the middle of the stack at 5000 K, held it at 3200 K for 4.5 ps, cooled it to 1400 K in 9 ps and then to 100 K, and relaxed it. r²SCAN in VASP at 420 eV (PAW, Γ point, dipole correction) then relaxed it for up to 12 steps, towards 0.12 eV/Å. Atoms tagged 0 stayed where the potentials put them, and those tagged 2 moved as one body. A threshold shift is the vacuum step of a blank, which is the same stack with a layer of HfO₂, less this stack's. The learned potential is poor for open 4f shells, so it melted Lu in place of Yb, and only the DFT relaxation tells the two apart. There Yb is trivalent, with its 4f electrons held in the core, so their levels are left out of the gap. Our DFT code has no PAW file of Eu, Gd or Yb with 4f in the core, so VASP calculated these cells. The undoped ones are our DFT code's.", "check_against_measurements": "This method missed its check: for six elements, differences between mean shifts were 0.32 V off, where 0.25 was allowed and predicting no change gives 0.44. That supports a large change's direction, and not its size. The other quantities are unchecked. Measured with Ti alone, in other stacks: about +0.25 V for 1 nm of its oxide (Maeng et al., Applied Physics Letters 96, 082905, 2010). No measured shift was compared for Yb.", "limits": "There is no silicon channel, gate metal or fixed charge, and the layer was put at the interface by hand. The potentials have no explicit long-range electrostatics. PET-MAD's energies favour large dipoles more than r²SCAN's do, so it probably exaggerates differences between layers. The slab's free faces can set its gap. The melt's height is fixed by an assumed volume for each oxide, which the added thickness mostly repeats.", "note": "This is one small glass. Its step scatters from glass to glass by 0.6 to 1.2 V, depending on the layer, so only the mean of many is a prediction. A state's shares are of its weight inside VASP's PAW spheres, and another division would give other shares.", "zero_of_the_shifts": "The blank only adds HfO₂ to HfO₂, which should shift nothing, yet its vacuum step lies 0.26 ± 0.05 V from that of the stack with no layer, for an unknown cause. So the zero of these shifts is unsure by about that much, and those from the blank were mostly more negative than the measured ones. This layer's mean shift is negative from the blank and positive from the stack with no layer, so the calculation doesn't show which way it moves a threshold.", "threshold_shift_of_all_cells_V": {"mean": -0.137, "standard_error": 0.068, "cells": 126, "mean_from_the_stack_with_no_layer": 0.123}, "r2SCAN": {"vacuum_step_hafnia_less_silica_eV": -2.56, "slab_gap_eV": 2.392, "highest_filled_state_shares": {"O": 0.98, "Si": 0.02, "Hf": 0.0, "Yb": 0.0, "Ti": 0.0}, "lowest_empty_state_shares": {"O": 0.1, "Si": 0.0, "Hf": 0.07, "Yb": 0.01, "Ti": 0.82}, "threshold_shift_V": 0.968, "largest_force_left_eV_per_angstrom": 0.174, "dopants": {"Ti": {"effective_coordination_number": 4.21, "oxygen_bond_angstrom": 1.869, "share_of_its_oxygens_on_Si": 0.1, "share_of_its_oxygens_on_Hf": 0.7}, "Yb": {"effective_coordination_number": 5.15, "oxygen_bond_angstrom": 2.203, "share_of_its_oxygens_on_Si": 0.38, "share_of_its_oxygens_on_Hf": 0.58}}, "Si_O_Si_bridges": 42, "oxygens_on_one_Si": 11, "O_O_bonds": 0}, "structure_from_the_learned_potentials": {"cell_angstrom": [10.5, 10.5, 29.0], "elements": "O O O Si O Si O Si O O O Si Si O Si O Si O O Si O O O Si Si O O O Si Si O Si O Si O Si O Si O Si O O Si O Si O O O O Si O O O O O O O O O O Si O Si O Si O O O O O Si O O O O O Hf O Hf Hf Hf Hf O O O O Hf O O Hf O O Hf O O Hf O O Hf O O O Hf O O O O Hf O Hf Hf O O O Hf O Hf O Hf O Hf O O Hf O O O O O O O O O O Hf Hf O Hf O Hf O O Hf O O O Yb O Ti Yb O O O O Yb Yb O O Ti O O Yb O O Yb", "tags": "000101100101110000010110110111000110101010011011010010101100001101010001111121112211212122222212221121112121221222111212111222212112112122122112111111111111111111111", "positions_angstrom": [[5.747, 2.725, 7.665], [1.735, 3.892, 5.696], [0.318, 4.396, 7.843], [6.085, 3.301, 9.128], [6.294, 5.914, 7.525], [3.64, 4.42, 10.476], [10.408, 4.677, 10.459], [0.259, 4.372, 6.215], [9.318, 0.576, 5.435], [3.742, 5.648, 11.477], [5.131, 6.697, 5.429], [9.857, 0.296, 13.923], [0.91, 5.028, 9.242], [2.12, 6.99, 14.221], [8.843, 1.992, 6.095], [10.344, 5.91, 5.812], [7.461, 5.685, 8.627], [9.013, 8.357, 6.074], [1.593, 8.544, 7.799], [5.682, 8.594, 8.351], [6.5, 4.325, 5.474], [5.378, 8.911, 9.906], [10.084, 10.28, 12.427], [5.953, 2.95, 6.076], [1.471, 8.199, 9.377], [9.098, 8.781, 16.878], [3.918, 0.04, 8.661], [9.17, 6.534, 11.864], [7.812, 7.329, 11.336], [4.016, 9.783, 10.11], [9.634, 3.344, 5.605], [9.035, 6.769, 6.276], [1.346, 0.962, 8.467], [9.73, 4.994, 11.902], [9.435, 3.034, 16.516], [6.416, 5.857, 5.896], [0.27, 8.846, 10.22], [2.049, 9.017, 6.316], [6.016, 2.145, 10.281], [10.226, 0.905, 8.498], [7.286, 6.61, 9.933], [4.352, 7.884, 7.768], [3.193, 3.701, 6.424], [1.227, 6.614, 9.321], [8.003, 8.856, 15.737], [0.735, 9.336, 5.459], [2.768, 8.766, 10.225], [2.337, 4.349, 9.527], [9.304, 1.963, 7.664], [4.842, 1.891, 11.425], [8.743, 6.346, 7.849], [9.842, 10.011, 7.771], [1.231, 1.789, 17.537], [4.4, 3.028, 5.511], [6.879, 9.038, 7.55], [3.531, 5.275, 6.905], [4.986, 4.413, 9.538], [0.36, 4.684, 13.149], [7.236, 1.981, 5.76], [2.794, 10.474, 6.424], [9.833, 9.723, 6.171], [7.792, 6.409, 5.321], [9.663, 9.786, 10.906], [5.466, 2.206, 12.888], [3.943, 6.858, 6.532], [9.66, 0.679, 10.028], [7.516, 4.09, 8.944], [8.317, 8.884, 11.044], [2.828, 7.73, 5.718], [3.059, 2.506, 7.546], [2.815, 0.906, 7.776], [6.57, 7.237, 12.326], [5.007, 4.56, 16.725], [7.424, 5.1, 17.653], [4.142, 2.789, 18.14], [2.186, 7.45, 20.111], [0.46, 5.378, 23.248], [4.767, 6.977, 15.237], [2.39, 0.315, 16.474], [4.096, 1.374, 19.562], [2.211, 8.043, 22.144], [7.458, 5.379, 23.248], [8.978, 8.089, 19.824], [3.919, 9.582, 15.932], [7.46, 6.632, 21.665], [9.057, 0.486, 18.543], [9.209, 8.042, 22.147], [7.293, 2.554, 18.082], [7.457, 3.908, 21.861], [5.706, 2.792, 22.151], [0.458, 9.158, 21.861], [9.207, 4.231, 23.676], [7.46, 0.127, 23.254], [7.457, 1.381, 21.673], [3.534, 0.082, 18.18], [0.459, 0.126, 23.255], [5.714, 9.48, 23.676], [2.209, 4.229, 23.678], [10.341, 8.837, 18.345], [5.772, 2.52, 20.048], [7.462, 9.16, 21.857], [1.346, 9.18, 16.808], [8.971, 3.9, 18.307], [6.803, 9.859, 16.323], [5.704, 1.424, 23.627], [7.635, 7.437, 15.128], [2.207, 6.672, 23.616], [7.419, 6.764, 19.363], [5.709, 6.674, 23.618], [3.958, 5.379, 23.247], [6.365, 6.118, 15.963], [3.955, 3.906, 21.858], [9.207, 9.478, 23.679], [9.21, 1.422, 23.627], [2.296, 3.607, 17.622], [5.62, 5.257, 19.45], [3.985, 6.654, 19.571], [2.206, 1.419, 23.629], [5.253, 9.248, 17.563], [5.706, 4.233, 23.673], [7.481, 1.181, 19.59], [6.573, 7.557, 17.648], [5.71, 7.804, 20.068], [2.207, 2.789, 22.153], [0.458, 6.631, 21.663], [3.959, 6.632, 21.663], [2.211, 9.477, 23.674], [0.512, 4.011, 18.619], [9.211, 6.672, 23.62], [5.902, 0.055, 19.069], [0.937, 10.137, 19.42], [0.459, 1.379, 21.671], [9.152, 2.594, 19.998], [6.558, 2.286, 15.375], [9.207, 2.791, 22.152], [0.758, 5.906, 19.605], [3.956, 1.38, 21.671], [5.712, 8.043, 22.144], [9.127, 5.474, 19.59], [3.961, 0.126, 23.254], [3.963, 9.159, 21.86], [2.266, 2.32, 19.975], [0.432, 1.452, 19.446], [0.459, 3.906, 21.861], [0.486, 6.964, 18.058], [3.455, 4.562, 13.873], [0.477, 2.728, 15.139], [4.245, 0.366, 11.292], [5.771, 3.898, 18.266], [7.348, 3.051, 13.475], [3.632, 2.93, 11.187], [8.685, 9.942, 14.676], [1.562, 4.556, 15.913], [6.27, 4.834, 14.277], [4.937, 6.248, 13.112], [4.654, 3.151, 14.939], [2.827, 2.232, 15.673], [3.95, 7.711, 17.9], [1.86, 5.287, 14.133], [9.171, 1.809, 14.098], [2.696, 5.168, 18.918], [2.814, 7.726, 16.098], [8.519, 4.006, 12.146], [0.718, 0.563, 14.81], [8.053, 1.306, 16.271]]}, "structure_after_r2SCAN": {"cell_angstrom": [10.5, 10.5, 29.0], "elements": "O O O Si O Si O Si O O O Si Si O Si O Si O O Si O O O Si Si O O O Si Si O Si O Si O Si O Si O Si O O Si O Si O O O O Si O O O O O O O O O O Si O Si O Si O O O O O Si O O O O O Hf O Hf Hf Hf Hf O O O O Hf O O Hf O O Hf O O Hf O O Hf O O O Hf O O O O Hf O Hf Hf O O O Hf O Hf O Hf O Hf O O Hf O O O O O O O O O O Hf Hf O Hf O Hf O O Hf O O O Yb O Ti Yb O O O O Yb Yb O O Ti O O Yb O O Yb", "tags": "000101100101110000010110110111000110101010011011010010101100001101010001111121112211212122222212221121112121221222111212111222212112112122122112111111111111111111111", "positions_angstrom": [[5.747, 2.725, 7.665], [1.735, 3.892, 5.696], [0.318, 4.396, 7.843], [6.087, 3.3, 9.122], [6.294, 5.914, 7.525], [3.606, 4.4, 10.428], [10.397, 4.67, 10.454], [0.259, 4.372, 6.215], [9.318, 0.576, 5.435], [3.639, 5.647, 11.412], [5.131, 6.697, 5.429], [9.776, 0.147, 13.815], [0.9, 5.006, 9.231], [1.861, 6.938, 14.155], [8.843, 1.992, 6.095], [10.344, 5.91, 5.812], [7.461, 5.685, 8.627], [9.013, 8.357, 6.074], [1.593, 8.544, 7.799], [5.685, 8.591, 8.344], [6.5, 4.325, 5.474], [5.366, 8.901, 9.899], [10.069, 10.124, 12.353], [5.953, 2.95, 6.076], [1.466, 8.158, 9.354], [8.802, 8.27, 16.8], [3.918, 0.04, 8.661], [9.067, 6.441, 11.915], [7.747, 7.284, 11.338], [3.99, 9.748, 10.085], [9.634, 3.344, 5.605], [9.035, 6.769, 6.276], [1.346, 0.962, 8.467], [9.611, 4.896, 11.846], [9.311, 2.896, 16.272], [6.416, 5.857, 5.896], [0.228, 8.764, 10.166], [2.049, 9.017, 6.316], [5.979, 2.122, 10.262], [10.226, 0.905, 8.498], [7.266, 6.577, 9.936], [4.352, 7.884, 7.768], [3.193, 3.701, 6.424], [1.25, 6.576, 9.298], [7.865, 8.61, 15.568], [0.735, 9.336, 5.459], [2.746, 8.733, 10.215], [2.313, 4.297, 9.482], [9.304, 1.963, 7.664], [4.769, 1.849, 11.356], [8.743, 6.346, 7.849], [9.842, 10.011, 7.771], [1.13, 1.588, 17.357], [4.4, 3.028, 5.511], [6.896, 9.044, 7.566], [3.531, 5.275, 6.905], [4.983, 4.404, 9.548], [0.181, 4.464, 13.126], [7.236, 1.981, 5.76], [2.794, 10.474, 6.424], [9.833, 9.723, 6.171], [7.792, 6.409, 5.321], [9.622, 9.703, 10.828], [5.355, 2.139, 12.834], [3.943, 6.858, 6.532], [9.641, 0.634, 10.017], [7.516, 4.09, 8.944], [8.273, 8.82, 11.013], [2.828, 7.73, 5.718], [3.059, 2.506, 7.546], [2.815, 0.906, 7.776], [6.459, 7.238, 12.269], [4.878, 4.382, 16.548], [7.321, 4.918, 17.467], [4.016, 2.611, 17.963], [2.106, 7.175, 19.893], [0.373, 5.039, 22.99], [4.549, 6.822, 15.203], [2.197, 0.209, 16.141], [3.993, 1.127, 19.295], [2.124, 7.703, 21.885], [7.372, 5.04, 22.99], [8.918, 7.818, 19.608], [3.603, 9.348, 15.66], [7.373, 6.292, 21.406], [8.914, 0.212, 18.221], [9.122, 7.703, 21.888], [7.214, 2.34, 17.872], [7.37, 3.568, 21.602], [5.619, 2.452, 21.892], [0.371, 8.818, 21.602], [9.12, 3.892, 23.417], [7.373, -0.213, 22.996], [7.37, 1.041, 21.414], [3.421, -0.042, 17.828], [0.372, -0.214, 22.996], [5.626, 9.14, 23.417], [2.122, 3.89, 23.419], [10.159, 8.677, 18.108], [5.686, 2.222, 19.808], [7.375, 8.82, 21.599], [1.021, 9.175, 16.556], [8.884, 3.685, 18.081], [6.67, 9.664, 16.055], [5.617, 1.084, 23.368], [7.407, 7.251, 14.889], [2.12, 6.332, 23.357], [7.316, 6.54, 19.084], [5.622, 6.335, 23.36], [3.871, 5.039, 22.988], [6.172, 5.977, 15.849], [3.868, 3.566, 21.6], [9.12, 9.138, 23.42], [9.123, 1.082, 23.368], [2.18, 3.396, 17.355], [5.515, 5.0, 19.248], [3.904, 6.418, 19.327], [2.119, 1.08, 23.37], [5.006, 9.085, 17.187], [5.619, 3.894, 23.414], [7.355, 0.906, 19.322], [6.331, 7.346, 17.447], [5.636, 7.497, 19.856], [2.12, 2.449, 21.895], [0.372, 6.291, 21.404], [3.872, 6.292, 21.404], [2.124, 9.137, 23.415], [0.419, 3.835, 18.368], [9.124, 6.333, 23.362], [5.774, -0.174, 18.742], [0.784, 9.89, 19.213], [0.372, 1.039, 21.413], [9.066, 2.307, 19.736], [6.44, 2.191, 15.248], [9.12, 2.451, 21.894], [0.682, 5.73, 19.29], [3.869, 1.04, 21.412], [5.625, 7.703, 21.886], [9.082, 5.294, 19.278], [3.874, -0.213, 22.995], [3.876, 8.819, 21.601], [2.169, 2.042, 19.765], [0.355, 1.208, 19.224], [0.372, 3.566, 21.602], [0.59, 6.886, 17.746], [3.358, 4.531, 13.754], [0.276, 2.738, 14.809], [4.175, 0.329, 11.276], [5.666, 3.65, 18.056], [7.226, 2.977, 13.36], [3.579, 2.909, 11.136], [8.768, 9.711, 14.687], [1.41, 4.463, 15.72], [6.119, 4.732, 14.118], [4.829, 6.243, 13.046], [4.536, 3.067, 14.763], [2.7, 2.176, 15.52], [3.744, 7.63, 17.772], [1.743, 5.218, 13.986], [8.97, 1.6, 13.948], [2.607, 4.99, 18.6], [2.37, 7.523, 16.137], [8.4, 3.892, 12.003], [0.657, 0.582, 14.588], [7.92, 1.124, 16.058]]}, "run_times": ["melt and quench of 2 cells with the learned potential PET-MAD, 64 runs (165 atoms): 2,220 to 6,643 s each on 4 vCPUs (AMD EPYC, Intel Xeon).", "r²SCAN relaxation in VASP, 127 runs (165 atoms): 1,233 to 15,288 s each on 16 vCPUs (AMD EPYC, Intel Xeon).", "HSE06 single point in VASP, 4 runs (165 atoms): 1,239 to 1,842 s each on 16 vCPUs (AMD EPYC, Intel Xeon)."]}